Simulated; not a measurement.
{"material": "amorphous Si₇₅N₂₅ at 2.549 g/cm³", "nominal_atomic_percent": {"N": 25.0, "Si": 75.0}, "how_its_cells_were_made": "Learned potentials (NEPs) cooled 6 melts of about 100 atoms (starting temperature 2700 to 3300 K) at 4.8 to 89 K/ps, at the stated density. Of several coolings of each, the amorphous one of lowest energy was annealed by the learned potential PET-MAD. The amorphous ones were 6 from NEP89. VASP, in r²SCAN+rVV10 without spin, then relaxed each glass's atoms at 0 K. Springs hindered gas molecules from forming while it was hot. The density is an input. So fast a quench leaves far more dangling bonds than a real film has, and the composition may really crystallise or unmix.", "cells": 6, "density": {"method": "It's an input.", "g_per_cm3": 2.55}, "pressure": {"method": "The static pressure at that density, in r²SCAN+rVV10 by our DFT code.", "known_error": "It was within 1.5 GPa of VASP's in 19 films. It depends on the quench, and isn't a prediction of a deposited film's stress.", "gpa": 1.0}, "thermal_conductivity": {"method": "Calculated by the harmonic theory of Allen and Feldman, in r²SCAN+rVV10 without spin, by our plane-wave PAW DFT code. That relaxed each cell's atoms again at its volume, to 0.003 eV/Å, and found its force constants by perturbation theory, at 500 eV and the k-point (¼, ¼, ¼). They were interpolated to 4×4×4 wavevectors, with the long-ranged forces of the Born charges. Those forces are left out in cells 1, 2, 3 and 4, where the filled and empty levels at that k-point, which may be a defect's, lie within 0.5 eV, and the levels there are smeared by 0.05 eV. A mode's diffusivity sums its couplings to the others by the heat flux, and we gave that sum's delta function a Gaussian's standard deviation of 1.2 to 1.3 meV, which is four spacings of the lower half of the modes. The modes have Bose–Einstein statistics, and the structure is frozen at every temperature. Anharmonicity, the long free paths of sound waves, any electrons' heat and a film's interfaces are left out.", "known_error": "It failed its check, and can read far too low. For 17 films of silicon nitride, silicon and carbon at room temperature, it gave a median 0.7 of the measured value, and 0.4 to 1.0 for eight in ten. It told them apart no better than one constant does. Hydrogenated silicon came out at a third of the measured value, and a bulk diamond-like carbon at under a tenth. Three carbon films read 0.8 to 1.5 at room temperature, and 0.4 to 0.9 at 100 K.", "numerical_tests": "In tests on ten networks' cells, more k-points moved the value at 300 K by 1% or less, and the Born charges' forces by up to 3%. Twice the atoms raised silicon's by 11%. VASP's force constants, with our own sum, agreed within about 1% in one cell.", "cautions": ["Some of these results are doubtful; see the notes after them."], "at_300_k_w_per_m_k": 0.82, "its_standard_error_over_the_cells": 0.02, "by_cell_at_300_k_w_per_m_k": {"1": 0.85, "2": 0.778, "3": 0.829, "4": 0.76, "5": 0.869, "6": 0.835}, "thermal_diffusivity_at_300_k_mm2_per_s": 0.451, "by_temperature_w_per_m_k": {"100 K": 0.436, "150 K": 0.607, "200 K": 0.712, "250 K": 0.777, "300 K": 0.82, "400 K": 0.87, "500 K": 0.896, "600 K": 0.911}, "notes_on_the_results": {"cautions": ["In cells 1, 5 and 6, halving or doubling the Gaussian changes the value at 300 K by 10 to 11%.", "In every cell, halving or doubling the Gaussian changes the value at 100 K by 11 to 20%."]}}, "minimum_thermal_conductivity": {"method": "Cahill and Pohl's formula, for comparison, with the speeds of sound from Voigt's averages of VASP's r²SCAN+rVV10 elastic constants. For those a learned potential proposed how the ions follow a strain.", "known_error": "For 17 films, the value at 300 K was a median 0.75 of the measured one, and 0.55 to 1.5 for eight in ten. It told them apart no better than one constant does.", "longitudinal_and_transverse_speeds_km_per_s": [8.34, 4.76], "at_300_k_w_per_m_k": 1.2, "at_high_temperature_w_per_m_k": 1.6}, "thermodynamics": {"method": "Our harmonic sums over the same r²SCAN+rVV10 modes of our DFT code, at constant volume.", "known_error": "They weren't checked against measurements. They leave out anharmonicity, expansion, the glass transition and the configurational entropy.", "heat_capacity_j_per_g_k": {"100 K": 0.247, "150 K": 0.41, "200 K": 0.54, "250 K": 0.639, "300 K": 0.714, "400 K": 0.814, "500 K": 0.874, "600 K": 0.911}, "vibrational_entropy_at_300_k_j_per_k_and_mole_of_atoms": 16.1, "zero_point_energy_mev_per_atom": 79.9}, "vibrations": {"method": "Our sums over the same harmonic r²SCAN+rVV10 modes and Allen–Feldman diffusivities of our DFT code, with the cells pooled. A participation ratio is 1 where all atoms share a mode's energy equally.", "known_error": "They weren't checked against measurements. In four cells of various glasses, VASP's wavenumbers agreed within about 5 cm⁻¹ (root mean square). So small a cell describes the lowest band poorly, and overstates a localised mode's participation ratio.", "columns": ["per cent of the modes", "their mean diffusivity in mm²/s", "per cent of the conductivity at 300 K", "their mean participation ratio at Γ", "per cent of the infrared intensity at Γ, by the Born charges of cells 5 and 6"], "by_wavenumber_per_cm": {"0 to 100": [2.8, 1.777, 15.3, 0.31, 0.1], "100 to 200": [18.0, 0.63, 34.2, 0.45, 1.0], "200 to 300": [14.0, 0.576, 22.6, 0.5, 1.8], "300 to 400": [16.8, 0.403, 17.0, 0.47, 3.4], "400 to 500": [18.0, 0.201, 8.0, 0.36, 5.6], "500 to 600": [10.0, 0.097, 1.8, 0.21, 3.2], "600 to 700": [4.0, 0.063, 0.4, 0.16, 1.7], "700 to 800": [2.8, 0.024, 0.1, 0.05, 18.5], "800 to 900": [6.9, 0.049, 0.3, 0.1, 39.8], "900 to 1000": [5.3, 0.054, 0.2, 0.1, 21.2], "1000 to 1100": [1.4, 0.036, 0.0, 0.06, 3.6], "1100 to 1200": [0.1, 0.0, 0.0, 0.02, 0.0], "1200 to 1300": [0.1, 0.0, 0.0, 0.02, 0.0]}}, "run_times": ["r²SCAN+rVV10 relaxation, perturbation theory and Allen–Feldman sums in our DFT code, 4 runs (97 to 103 atoms): 582 to 685 s each on 16 vCPUs (AMD EPYC).", "r²SCAN+rVV10 relaxation, perturbation theory with a field and Allen–Feldman sums in our DFT code, 2 runs (97 to 103 atoms): 713 to 834 s each on 16 vCPUs (AMD EPYC)."]}